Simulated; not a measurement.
{"formula": "Al4CON2", "space_group": "I-42m", "property": "lattice thermal conductivity", "of": {"temperature_K": 300}, "method": {"name": "the phonons' Boltzmann equation with three-phonon, four-phonon and isotope scattering, and wave-like tunnelling between branches, on forces from r²SCAN", "program": "The DFT code, phono3py 4.13 and FourPhonon 1.3, with our own scripts for the force constants", "known_error": "In our test of r²SCAN near 300 K on 44 crystals that are bonded in three dimensions, it lay typically 13% above single crystals' measured values and 50% above polycrystals', and one in ten was off by a factor of 2."}, "notes": ["The crystal is taken as perfectly ordered, and any mixing of its elements on one kind of site, as in a solid solution, would usually lower the conductivity, and greatly if their masses differ widely.", "The conductivity is a mean over directions, for the perfect lattice as it is at 0 K, whether or not that survives to this temperature.", "The force constants were fitted to the forces in 140 randomly displaced supercells, with Born charges found by perturbation theory with r²SCAN.", "The strongest bonds set the cubic forces' share, which says little of a loosely held atom.", "The carriers' medians are weighted by the heat that each mode carries, and that of the free path needn't be the product of the other two. These medians follow whichever modes still carry the heat, so more scattering can raise them.", "Branches are counted from the lowest at each wavevector.", "The phonons' mesh has 1,210 wavevectors, and a listed mode's share of the heat is that of all its equivalent wavevectors together. The modes nearest Γ also stand for the longer waves that the mesh misses, so their shares, and those of the lowest frequencies, depend on the mesh.", "The grains' walls are taken to scatter every phonon. The values by axis within one grain have the bulk crystal's tunnelling.", "Wavevectors q are in the reciprocal axes of the conventional cell.", "The remaining notes are on the crystal's structure and ground state.", "The gap in r²SCAN is typically 20 to 30% too narrow, by our tests."], "values": {"conductivity_W_per_m_K": 89, "conductivity_by_axis_W_per_m_K": {"a": 89, "b": 89, "c": 89}, "isotopically_pure_conductivity_W_per_m_K": 89, "conductivity_in_100_nm_grains_W_per_m_K": 46, "conductivity_by_axis_within_one_100_nm_grain_W_per_m_K": {"a": 47, "b": 47, "c": 44}, "frequency_below_which_heat_is_carried_in_100_nm_grains_cm-1": {"50%": 245, "90%": 369}, "percent_of_heat_by_the_lowest_three_branches_in_100_nm_grains": 55, "lattice_thermal_diffusivity_mm2_per_s": 37, "isochoric_heat_capacity_MJ_per_m3_K": 2.42, "heat_carriers": {"median_free_path_nm": 72, "median_speed_km_per_s": 5.8, "median_lifetime_ps": 12, "percent_of_heat_capacity_that_carries_half_the_heat": 5.1}, "frequency_below_which_heat_is_carried_cm-1": {"50%": 186, "90%": 347}, "percent_of_heat_by_frequency_cm-1": {"0 to 50": 5, "50 to 100": 14, "100 to 150": 19, "150 to 200": 17, "200 to 250": 11, "250 to 300": 14, "300 to 350": 11, "350 to 400": 6, "over 400": 4}, "percent_of_heat_by_branch": {"1": 31, "2": 19, "3": 18, "4": 4, "5": 5, "6": 5, "7 to 24": 17}, "modes_that_carry_the_most_heat": [{"branch": 3, "at": "q = (1/11, 0, 0)", "equivalent_wavevectors": 4, "frequency_cm-1": 63, "speed_km_per_s": 9.0, "lifetime_ps": 93, "percent_of_heat": 2.4}, {"branch": 3, "at": "q = (1/11, 0, 1/5)", "equivalent_wavevectors": 8, "frequency_cm-1": 109, "speed_km_per_s": 10, "lifetime_ps": 35, "percent_of_heat": 2.2}, {"branch": 1, "at": "q = (1/11, 0, 0)", "equivalent_wavevectors": 4, "frequency_cm-1": 49, "speed_km_per_s": 7.0, "lifetime_ps": 120, "percent_of_heat": 1.8}, {"branch": 2, "at": "q = (1/11, 0, 0)", "equivalent_wavevectors": 4, "frequency_cm-1": 49, "speed_km_per_s": 7.0, "lifetime_ps": 95, "percent_of_heat": 1.5}, {"branch": 3, "at": "q = (0, 0, 1/5)", "equivalent_wavevectors": 2, "frequency_cm-1": 73, "speed_km_per_s": 9.7, "lifetime_ps": 79, "percent_of_heat": 1.3}, {"branch": 3, "at": "q = (1/11, 1/11, 0)", "equivalent_wavevectors": 4, "frequency_cm-1": 105, "speed_km_per_s": 10, "lifetime_ps": 41, "percent_of_heat": 1.2}, {"branch": 1, "at": "q = (1/11, 0, 1/5)", "equivalent_wavevectors": 8, "frequency_cm-1": 47, "speed_km_per_s": 4.8, "lifetime_ps": 94, "percent_of_heat": 1.2}, {"branch": 1, "at": "q = (2/11, 1/11, 0)", "equivalent_wavevectors": 8, "frequency_cm-1": 76, "speed_km_per_s": 7.4, "lifetime_ps": 48, "percent_of_heat": 1.2}], "heat_capacity_weighted_anharmonic_linewidth_percent_of_frequency": 0.32, "cubic_forces_at_classical_thermal_displacements_percent_of_harmonic": 12, "four_phonon_percent_of_heat_carrying_phonons_scattering": 4, "tunnelling_percent_of_conductivity": 0}, "structure": {"cell": {"a": 4.391, "c": 8.96}, "sites": [["Al", "8i", 0.2441, 0.2441, 0.1277], ["C", "2a", 0, 0, 0], ["O", "2b", 0, 0, 0.5], ["N", "4d", 0, 0.5, 0.25]], "relaxed_in": "r²SCAN", "starting_structure": "a calculated one from the Alexandria database"}, "ground_state": {"method": "r²SCAN", "program": "dft", "energy_above_hull_meV_per_atom": 72, "magnetic_order": "none"}, "notes_on_the_results": {"notes": ["The conductivity would be 5% higher without four-phonon scattering, and 4% lower in the relaxation-time approximation.", "Our own correction for the longest sound waves, which phono3py's mesh samples poorly, gives 7% of the conductivity.", "By the fitted force constants, the lowest optical mode at Γ is 316 cm⁻¹, moving the atoms mostly perpendicular to c, with 89% of its kinetic energy on Al; and the lowest mode of the waves that double the cell, at q = (1/2, 1/2, 0), is 199 cm⁻¹, with 65% of its kinetic energy on Al, 18% on C and 14% on N.", "A separate calculation of its harmonic spectrum, by frozen waves, found no imaginary mode at its own wavevectors."]}, "run_times": {"this_property": ["Drawing of randomly displaced supercells: 1 s on 4 vCPUs (Intel Xeon).", "r²SCAN single point, 144 runs: from 5 s (24 atoms, 9 k-points) to 15 s (40 atoms, 16 k-points) on 4 vCPUs (AMD EPYC), summing to 21 min.", "r²SCAN DFPT permittivity and Born charges with their ground state (8 atoms, 128 k-points, further k-points of its own for the field's response): 10 s on 4 vCPUs (AMD EPYC).", "phono3py and FourPhonon, phonon Boltzmann transport with three-phonon scattering and randomly sampled four-phonon processes, after a fit of force constants to given forces (8 atoms, 1,210 three-phonon q-points): 2.5 min on 16 vCPUs (Intel Xeon).", "Together these used 2.1 vCPU-hours."]}}